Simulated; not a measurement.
{"material": "Pb on BP(001)", "family": "semiconductors under one contact", "design": {"semiconductor": "BP", "face": "(001)", "contact": "Pb"}, "name": "Pb on BP(001)", "semiconductor": "BP", "semiconductor_face": "(001)", "contact": "Pb", "contact_structure": "fcc", "contact_space_group": "Fm-3m", "spin": "none, so any magnetic order is left out", "terminating_element": null, "segregated_element": null, "method": "Periodic cells of alternating semiconductor and contact, each with two interfaces and its own orientation of the contact, which takes the strain. The learned potential PET-MAD chose each cell's endings and arrangement. Our DFT code then relaxed all but the semiconductor's middle in r²SCAN (PAW, 480 eV). A barrier joins r²SCAN's Fermi level to the bulk's HSE06 band edges through the electrostatic potential in that middle, with spin–orbit coupling in the valence edge. It and the interface energy are means of the cell's two interfaces. The interface energy is against the bulk semiconductor and the strained contact, whose strain energy is the learned potential's, at the chemical potentials given, and against the pure element for any added atoms. A relaxation has settled once its forces are under 0.12 eV/Å and the next step promises under 0.03 eV, or once they are under 0.35 eV/Å and two steps have gained under 0.03 eV.", "check_against_measurements": {"summary": "The calculated electron barriers were compared with 84 published values, for cleanly laid metals and a few silicides on 16 semiconductors, and their difference between two semiconductors under one contact was 0.42 eV off (root mean square), or 0.38 eV without two partly finished cases. Diamond, SiC, GaN and ZnO were then set aside, as their barriers had been 0.6 to 1.2 eV off in separate checks of changing the contact, and on the other eleven it was 0.30 eV off, against 0.58 eV for predicting none, with barriers that were 0.16 eV too low on average, and nearly 0.4 eV on ZnS, ZnTe and CdTe. The difference between two contacts on one III–V crystal was worse than predicting none, and so was that between two nitrides or other such compounds on Si or Ge. On Ge, counting a later comparison, six of the seven contacts that were calculated under 0.35 eV measure 0.49 to 0.60. The ordered alloys, InAs, GaSb, AlSb, AlP, BP, BAs, BeTe, CdSe, the polar faces of CdS, compound contacts on any of these but Si and Ge, hole barriers, interface energies and the effect of changing the face are unchecked.", "properties": {"electron barrier": {"bar": "missed, with an error in a change of 0.42 eV, against a bar of 0.40 and 1.50 for predicting no change, once two partly finished cases are counted", "least_change_taken_as_resolved": "0.45 eV"}}, "failed": {"a barrier's change between two contacts on one III–V crystal": "an error in a change of 0.22 eV, against a bar of 0.40 and 0.17 for predicting no change", "a barrier's change between two nitrides or other such compounds on Si or Ge": "an error in a change of 0.36 eV, against a bar of 0.40 and 0.26 for predicting no change"}}, "notes": ["with one cell, the barrier is that of the arrangement found, and another search could give a different one", "every interface is clean and at 0 K; the search lets the outer 3 to 4 Å of each crystal mix, which for a reactive metal can take up most or all of the contact, as that may be only 11 Å thick", "the search is short and can miss the lowest arrangement, and the barriers have no image lowering or band bending", "the k-mesh is shifted to leave out the zone's centre, so states at a band's very edge aren't sampled; a negative barrier means that the Fermi level lies in the band, and its size is rough", "VASP supplied the band edges' small steps from the k-mesh to the true extrema, and the spin–orbit shift"], "caution": "Some of these results are doubtful; see the notes after them.", "electron_barrier_eV": 1.13, "hole_barrier_eV": 0.82, "hse06_band_gap_eV": 1.95, "interface_energy_J_per_m2": 1.09, "values_are": "means over the cells", "cells_without_a_result": 0, "barrier_standard_error_eV": 0.14, "barrier_standard_error_is": "from the 0.14 eV by which such a contact's cells usually scatter", "chemical_potentials_against_the_elements_eV": {"B": -0.48, "P": -0.48, "Pb": 0.0}, "cells": [{"contact_face": "(100)", "contact_strains_percent": [1.4, 1.4], "area_angstrom2": 51.3, "formula": "B45P50Pb22", "electron_barrier_eV": 1.13, "hole_barrier_eV": 0.82, "interface_energy_J_per_m2": 1.09, "k_mesh": [4, 4, 1], "largest_force_eV_per_angstrom": 0.119, "relaxation_settled": true, "thickest_mixed_layer_angstrom": 0.0, "contact_atoms": 22, "contact_atoms_over_3.6_angstrom_from_the_semiconductors": 16, "structure_from_the_learned_potential": {"lattice_angstrom": [[3.205, 6.409, 0.0], [-6.409, 3.205, 0.0], [0.077, -1.626, 37.77]], "species": ["Pb", "Pb", "Pb", "Pb", "Pb", "Pb", "Pb", "P", "P", "P", "P", "P", "B", "B", "B", "B", "B", "P", "P", "P", "P", "P", "B", "B", "B", "B", "B", "P", "P", "P", "P", "P", "B", "B", "B", "B", "B", "P", "P", "P", "P", "P", "B", "B", "B", "B", "B", "P", "P", "P", "P", "P", "B", "B", "B", "B", "B", "P", "P", "P", "P", "P", "B", "B", "B", "B", "B", "P", "P", "P", "P", "P", "B", "B", "B", "B", "B", "P", "P", "P", "P", "P", "B", "B", "B", "B", "B", "P", "P", "P", "P", "P", "B", "B", "B", "B", "B", "P", "P", "P", "P", "P", "Pb", "Pb", "Pb", "Pb", "Pb", "Pb", "Pb", "Pb", "Pb", "Pb", "Pb", "Pb", "Pb", "Pb", "Pb"], "cartesian_positions_angstrom": [[-3.265, 7.124, -15.297], [-0.022, 5.693, -15.291], [-1.658, 2.299, -15.236], [-4.846, 4.1, -15.24], [-1.571, 8.334, -12.327], [-1.639, 4.479, -12.32], [1.599, 4.804, -12.214], [-1.601, 6.411, -10.288], [-4.799, 5.984, -10.194], [1.601, 6.834, -10.195], [-1.597, 2.763, -10.169], [-4.804, 3.645, -10.172], [-3.188, 6.355, -9.112], [-0.013, 6.466, -9.114], [-3.201, 3.206, -9.065], [0.011, 3.101, -9.066], [-0.006, 0.104, -9.067], [0.019, 4.8, -8.023], [-3.22, 8.021, -8.023], [-3.142, 4.799, -7.92], [-0.061, 8.021, -7.921], [0.002, 1.602, -7.837], [1.603, 4.808, -6.852], [-1.559, 4.805, -6.81], [-1.642, 8.014, -6.81], [-4.773, 4.801, -6.778], [-1.635, 1.609, -6.778], [-4.811, 3.198, -5.659], [1.618, 3.216, -5.678], [1.589, 6.399, -5.678], [-1.597, 3.211, -5.658], [-1.601, 6.409, -5.677], [-0.004, 6.409, -4.535], [-3.205, 3.205, -4.528], [-3.199, 6.41, -4.535], [-0.008, 0.0, -4.534], [0.01, 3.205, -4.534], [-3.205, 1.602, -3.399], [-3.205, 4.807, -3.399], [-3.205, 8.012, -3.399], [0.0, 1.602, -3.399], [0.0, 4.807, -3.399], [1.602, 4.807, -2.266], [-1.602, 1.602, -2.266], [-1.602, 4.807, -2.266], [-1.602, 8.012, -2.266], [-4.807, 4.807, -2.266], [1.602, 6.409, -1.133], [-1.602, 3.205, -1.133], [-1.602, 6.409, -1.133], [-4.807, 3.205, -1.133], [1.602, 3.205, -1.133], [-3.205, 6.409, 0.0], [0.0, 0.0, 0.0], [0.0, 3.205, 0.0], [0.0, 6.409, 0.0], [-3.205, 3.205, 0.0], [-3.205, 8.012, 1.133], [0.0, 1.602, 1.133], [0.0, 4.807, 1.133], [-3.205, 1.602, 1.133], [-3.205, 4.807, 1.133], [-1.602, 4.807, 2.266], [-1.602, 8.012, 2.266], [-4.807, 4.807, 2.266], [1.602, 4.807, 2.266], [-1.602, 1.602, 2.266], [-1.602, 6.409, 3.399], [-4.807, 3.205, 3.399], [1.602, 3.205, 3.399], [1.602, 6.409, 3.399], [-1.602, 3.205, 3.399], [0.0, 3.213, 4.535], [-0.001, 6.413, 4.535], [-3.204, 3.2, 4.536], [-3.205, 6.4, 4.535], [-0.0, 0.0, 4.528], [-0.011, 4.821, 5.678], [-3.206, 1.601, 5.677], [-3.195, 4.792, 5.678], [-3.199, 8.007, 5.658], [-0.008, 1.606, 5.659], [1.608, 4.84, 6.779], [-4.815, 4.773, 6.778], [-1.606, 7.968, 6.81], [-1.601, 1.644, 6.81], [-1.603, 4.806, 6.852], [1.601, 3.204, 7.836], [-4.819, 3.142, 7.92], [1.609, 6.471, 7.921], [-1.595, 3.222, 8.023], [-1.614, 6.39, 8.022], [0.103, 3.213, 9.067], [-3.207, 9.61, 9.068], [-3.311, 6.4, 9.067], [-3.264, 3.19, 9.112], [0.052, 6.424, 9.113], [0.436, 1.602, 10.171], [-3.648, 8.008, 10.173], [0.421, 4.812, 10.192], [-3.633, 4.801, 10.192], [-3.208, 1.603, 10.29], [-1.605, 4.804, 12.207], [-1.283, 1.578, 12.32], [-1.926, 8.03, 12.32], [-5.466, 4.796, 15.242], [2.313, 4.762, 15.25], [-2.45, 3.223, 15.301], [-0.712, 6.346, 15.299], [-4.844, 2.38, 17.541], [-1.516, 0.772, 17.54], [-3.173, 5.625, 17.566], [0.013, 3.935, 17.56], [-0.774, 6.46, 20.225], [2.472, 4.788, 20.221], [-2.368, 3.107, 20.227], [0.793, 1.581, 20.223]]}, "structure_relaxed_in_r2scan": {"lattice_angstrom": [[3.205, 6.409, 0.0], [-6.409, 3.205, 0.0], [0.07, -1.626, 37.93]], "species": ["Pb", "Pb", "Pb", "Pb", "Pb", "Pb", "Pb", "P", "P", "P", "P", "P", "B", "B", "B", "B", "B", "P", "P", "P", "P", "P", "B", "B", "B", "B", "B", "P", "P", "P", "P", "P", "B", "B", "B", "B", "B", "P", "P", "P", "P", "P", "B", "B", "B", "B", "B", "P", "P", "P", "P", "P", "B", "B", "B", "B", "B", "P", "P", "P", "P", "P", "B", "B", "B", "B", "B", "P", "P", "P", "P", "P", "B", "B", "B", "B", "B", "P", "P", "P", "P", "P", "B", "B", "B", "B", "B", "P", "P", "P", "P", "P", "B", "B", "B", "B", "B", "P", "P", "P", "P", "P", "Pb", "Pb", "Pb", "Pb", "Pb", "Pb", "Pb", "Pb", "Pb", "Pb", "Pb", "Pb", "Pb", "Pb", "Pb"], "cartesian_positions_angstrom": [[-3.299, 7.134, -15.302], [0.009, 5.684, -15.298], [-1.66, 2.227, -15.156], [-4.839, 4.184, -15.162], [-1.597, 8.318, -12.314], [-1.626, 4.501, -12.308], [1.594, 4.804, -12.228], [-1.607, 6.411, -10.262], [-4.801, 5.988, -10.167], [1.589, 6.829, -10.167], [-1.608, 2.768, -10.155], [-4.806, 3.64, -10.157], [-3.19, 6.362, -9.1], [-0.023, 6.458, -9.102], [-3.207, 3.205, -9.066], [0.005, 3.102, -9.061], [-0.011, 0.102, -9.063], [0.015, 4.796, -8.003], [-3.225, 8.024, -8.002], [-3.147, 4.796, -7.911], [-0.064, 8.023, -7.911], [-0.003, 1.601, -7.83], [1.599, 4.807, -6.844], [-1.565, 4.802, -6.807], [-1.645, 8.018, -6.806], [-4.778, 4.8, -6.775], [-1.638, 1.61, -6.775], [-4.812, 3.201, -5.655], [1.617, 3.212, -5.675], [1.588, 6.402, -5.676], [-1.601, 3.209, -5.656], [-1.602, 6.41, -5.677], [-0.004, 6.409, -4.535], [-3.206, 3.204, -4.527], [-3.199, 6.41, -4.534], [-0.01, -0.0, -4.534], [0.007, 3.205, -4.536], [-3.205, 1.602, -3.399], [-3.205, 4.807, -3.399], [-3.205, 8.012, -3.399], [0.0, 1.602, -3.399], [0.0, 4.807, -3.399], [1.602, 4.807, -2.266], [-1.602, 1.602, -2.266], [-1.602, 4.807, -2.266], [-1.602, 8.012, -2.266], [-4.807, 4.807, -2.266], [1.602, 6.409, -1.133], [-1.602, 3.205, -1.133], [-1.602, 6.409, -1.133], [-4.807, 3.205, -1.133], [1.602, 3.205, -1.133], [-3.205, 6.409, 0.0], [0.0, 0.0, 0.0], [0.0, 3.205, 0.0], [0.0, 6.409, 0.0], [-3.205, 3.205, 0.0], [-3.205, 8.012, 1.133], [0.0, 1.602, 1.133], [0.0, 4.807, 1.133], [-3.205, 1.602, 1.133], [-3.205, 4.807, 1.133], [-1.602, 4.807, 2.266], [-1.602, 8.012, 2.266], [-4.807, 4.807, 2.266], [1.602, 4.807, 2.266], [-1.602, 1.602, 2.266], [-1.602, 6.409, 3.399], [-4.807, 3.205, 3.399], [1.602, 3.205, 3.399], [1.602, 6.409, 3.399], [-1.602, 3.205, 3.399], [-0.0, 3.212, 4.535], [-0.0, 6.413, 4.533], [-3.204, 3.2, 4.534], [-3.205, 6.401, 4.534], [-0.0, -0.002, 4.527], [-0.005, 4.821, 5.675], [-3.206, 1.602, 5.674], [-3.198, 4.792, 5.675], [-3.198, 8.007, 5.657], [-0.004, 1.605, 5.656], [1.612, 4.839, 6.778], [-4.815, 4.774, 6.778], [-1.607, 7.971, 6.812], [-1.598, 1.642, 6.808], [-1.602, 4.803, 6.846], [1.605, 3.204, 7.833], [-4.815, 3.143, 7.915], [1.613, 6.471, 7.913], [-1.589, 3.219, 8.007], [-1.613, 6.388, 8.006], [0.104, 3.214, 9.06], [-3.204, 9.613, 9.063], [-3.304, 6.4, 9.063], [-3.25, 3.184, 9.104], [0.049, 6.427, 9.102], [0.439, 1.6, 10.153], [-3.636, 8.014, 10.158], [0.426, 4.815, 10.169], [-3.625, 4.797, 10.17], [-3.202, 1.6, 10.263], [-1.599, 4.803, 12.217], [-1.295, 1.582, 12.309], [-1.9, 8.023, 12.314], [-5.461, 4.76, 15.168], [2.304, 4.809, 15.168], [-2.494, 3.249, 15.254], [-0.658, 6.321, 15.251], [-4.84, 2.434, 17.559], [-1.518, 0.728, 17.556], [-3.171, 5.575, 17.654], [0.023, 3.996, 17.655], [-0.683, 6.441, 20.292], [2.441, 4.785, 20.273], [-2.458, 3.131, 20.292], [0.824, 1.581, 20.273]]}}], "notes_on_the_results": {"notes": ["in cell 1 the two interfaces together are rich in the semiconductor's anions, as the search could choose among a face's endings and add atoms; a real contact with fewer to draw on could have another barrier", "the chemical potentials given are in the middle of the range that the two crystals allow; the search could add or remove atoms at those, as if from a reservoir, and the interface energy includes what that gained; had the two crystals been their only source, with pure elements left over, the same cells would give about 1.5 J/m², or less if those elements reacted in turn"]}, "run_times": ["structure search with the learned potential PET-MAD (117 atoms): 431 s on 16 vCPUs (Intel Xeon).", "r²SCAN relaxation in our DFT code (117 atoms): 48 s on 16 vCPUs (AMD EPYC).", "r²SCAN single point in our DFT code (117 atoms): 230 s on 16 vCPUs (AMD EPYC)."]}